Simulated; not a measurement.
{"formula": "Sc4Fe2In5", "space_group": "P2/m", "property": "plasma frequency and Fermi velocity", "method": {"name": "r²SCAN", "program": "The DFT code and BoltzTraP2 26.3.1", "known_error": "In our tests on 28 metals, its plasma frequencies missed the measured ones by 13% in the median and were mostly too high, most of all in the magnets Fe and FeSn, at 1.7 and 2.6 times the measured."}, "notes": ["BoltzTraP2 interpolated the bands from 5090 irreducible k-points. The sums over the Fermi surface are at 300 K, without spin–orbit coupling. The plasma frequency is Drude's, unscreened. All electrons are taken to have one mean free path λ, which isn't calculated. Correlations that make electrons heavier are left out.", "These are the figures of the magnetic order that is given, and can change much with that order.", "The remaining notes are on the crystal's structure and ground state.", "r²SCAN puts the magnetic metals Cr, Fe and Co too low in energy beside many of their compounds, so one that has been made can seem unstable, most of all where that element is among its competing phases.", "r²SCAN can give a metal moments that are too large, or that the real one lacks, and can choose the wrong order."], "values": {"plasma_frequency_eV": 3.56, "rms_fermi_velocity_1e5_m_per_s": 3.99, "resistivity_times_mean_free_path_1e-16_ohm_m2": 18.1, "lowest_plasma_frequency_eV": 2.75, "highest_plasma_frequency_eV": 4.58, "resistivity_times_mean_free_path_along_best_axis_1e-16_ohm_m2": 12.0, "resistivity_times_mean_free_path_along_worst_axis_1e-16_ohm_m2": 27.0, "spin_polarisation_of_current_percent": 20}, "structure": {"cell": {"a": 7.489, "b": 3.344, "c": 9.193, "beta": 95.83}, "sites": [["Sc", "2m", 0.2814, 0, 0.5641], ["Sc", "2m", 0.3196, 0, 0.1567], ["Fe", "2n", 0.4342, 0.5, 0.3805], ["In", "1b", 0, 0.5, 0], ["In", "2n", 0.0506, 0.5, 0.3297], ["In", "2n", 0.3416, 0.5, 0.8555]], "relaxed_in": "r²SCAN", "starting_structure": "a calculated one from the Open Quantum Materials Database"}, "ground_state": {"method": "r²SCAN", "program": "dft", "energy_above_hull_meV_per_atom": 90, "magnetic_order": "ferromagnetic"}, "notes_on_the_results": {"notes": ["The plasma frequency is 4.58 eV along b, 3.08 normal to the bc plane and 2.75 along c, with a root mean square of 3.56.", "The resistivity times λ is 12.0 × 10⁻¹⁶ Ω m² along b, 22.0 normal to the bc plane and 27.0 along c, with a harmonic mean of 18.1.", "The mean plasma frequency is 2.75 eV for the majority spin and 2.26 eV for the minority spin, which add in squares. In these sums the two spins have 0.23 and 0.41 states per eV and atom, with root-mean-square velocities of 5.16 and 3.15 × 10⁵ m/s. With one relaxation time, the current's spin polarisation is 20%, in favour of the majority spin."]}, "run_times": {"this_property": ["r²SCAN single point with band energies, 17 runs (11 atoms, 432 k-points, spin-polarised): from 29 s (bands at 95 k-points) to 2.7 min (bands at 619 k-points) on 16 vCPUs, summing to 17 min.", "BoltzTraP2, band interpolation and Boltzmann transport, 4 runs (11 atoms): from 4 s (15 bands, 95 irreducible k-points) to 28 s (16 bands, 1,856 irreducible k-points) on 4 vCPUs (AMD EPYC), summing to 47 s.", "BoltzTraP2, band interpolation and Boltzmann transport (11 atoms, 16 bands, 5,090 irreducible k-points): 77 s on 32 vCPUs (AMD EPYC).", "Together these used 5.3 vCPU-hours."]}}